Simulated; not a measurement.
{"formula": "Rb2NaLiS2", "space_group": "Ibam", "property": "Bader charges", "method": {"name": "r²SCAN+rVV10, with Bader's analysis of the density", "program": "our DFT code", "known_error": "In our tests on over 100 crystals, our DFT code's and VASP's mean charges of an element differed by 0.01 e in the median, and by about 0.3 e at most, in perchlorates, where our DFT code's match a calculation with all the electrons."}, "notes": ["A Bader charge is not an oxidation state: in a salt it's usually smaller, and in an alloy it also counts how the atoms share the space.", "Our own script averages the atoms' charges, and gives any maximum of the density on a bond between two like atoms of a non-metal or metalloid to those atoms.", "The remaining notes are on the crystal's structure and ground state.", "The gap in r²SCAN+rVV10 is typically 20 to 30% too narrow, by our tests."], "values": {"mean_charges_e": {"Rb": 0.76, "Na": 0.82, "Li": 0.88, "S": -1.61}, "mean_basin_volumes_Å3": {"Rb": 28.7, "Na": 9.1, "Li": 3.9, "S": 40.3}}, "structure": {"cell": {"a": 6.465, "b": 14.574, "c": 6.41}, "sites": [["Rb", "8j", 0.2501, 0.3269, 0], ["Na", "4a", 0, 0, 0.25], ["Li", "4b", 0.5, 0, 0.25], ["S", "8j", 0.2288, 0.5952, 0]], "relaxed_in": "r²SCAN+rVV10", "starting_structure": "a calculated one from the Alexandria database"}, "ground_state": {"method": "r²SCAN+rVV10", "program": "our DFT code", "energy_above_hull_meV_per_atom": 11, "magnetic_order": "none"}, "run_times": {"this_property": ["Our DFT code, r²SCAN+rVV10 single point with Bader charges (12 atoms, 128 k-points): 17 s on 4 vCPUs (Intel Xeon)."]}}